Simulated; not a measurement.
{"formula": "Pd5Zn2Al", "space_group": "Pbam", "property": "electric field gradients and quadrupole couplings", "method": {"name": "r²SCAN", "program": "our DFT code", "known_error": "In our tests on 74 crystals, 83 quadrupole couplings of various elements lay typically 10% from the measured ones, and within 25% four times in five, though small ones can be far off."}, "notes": ["The gradients are for atoms at rest. Vzz is the tensor's principal value of largest size. A coupling is the size of eQVzz/h, for the isotope's tabulated quadrupole moment Q (Stone, IAEA, INDC(NDS)-0833, 2021). A site's number counts its element's sites in the structure's order."], "caution": "Some of these results are doubtful; see the notes after them.", "structure": {"cell": {"a": 5.364, "b": 10.362, "c": 4.1}, "sites": [["Pd", "2a", 0, 0, 0], ["Pd", "4g", 0.107, 0.2663, 0], ["Pd", "4h", 0.1771, 0.6084, 0.5], ["Zn", "4h", 0.1605, 0.8628, 0.5], ["Al", "2c", 0, 0.5, 0]], "relaxed_in": "r²SCAN", "starting_structure": "a calculated one from the Alexandria database"}, "values": {"sites": {"Pd1": {"Vzz_1e21_V_per_m2": -4.33, "asymmetry": 0.94, "isotope": "105Pd", "quadrupole_coupling_size_MHz": 69.1, "highest_NQR_line_MHz": 18.4}, "Pd2": {"Vzz_1e21_V_per_m2": -5.02, "asymmetry": 0.2, "isotope": "105Pd", "quadrupole_coupling_size_MHz": 80.0, "highest_NQR_line_MHz": 23.8}, "Pd3": {"Vzz_1e21_V_per_m2": -2.62, "asymmetry": 0.48, "isotope": "105Pd", "quadrupole_coupling_size_MHz": 41.9, "highest_NQR_line_MHz": 12.1}, "Zn": {"Vzz_1e21_V_per_m2": 1.43, "asymmetry": 0.5, "isotope": "67Zn", "quadrupole_coupling_size_MHz": 4.22, "highest_NQR_line_MHz": 1.21}, "Al": {"Vzz_1e21_V_per_m2": 1.46, "asymmetry": 0.65, "Vzz_axis": "at 59° to its shortest bond (to Pd)", "isotope": "27Al", "quadrupole_coupling_size_MHz": 5.18, "highest_NQR_line_MHz": 1.45}}}, "ground_state": {"method": "r²SCAN", "program": "our DFT code", "energy_above_hull_meV_per_atom": 0, "magnetic_order": "none"}, "notes_on_the_results": {"notes": ["By Löwdin's projections, Al's p orbital along the axis of Vzz holds 0.78 electrons, and the two across it 0.81 each on average. These counts move charge from anions to cations, so they compare only between sites with like neighbours, and to about 0.03 electron. In our tests an imbalance of under 0.2 electron followed the gradient poorly.", "The gradient at Pd1, Pd2 and Pd3 is what is left of large parts that cancel. In our repeats of gradients over 0.3 × 10²¹ V/m² that passed our other checks, our DFT code's and VASP's sizes differed by over a quarter at 3 of 36 sites of Pd and 12 of 55 of Pt.", "At Pd1, Pd2, Pd3 and Zn, a coarser mesh of k-points may change the gradient by up to a quarter, or by 0.04 × 10²¹ V/m² where it is small.", "Where the asymmetry is near 1, Vzz's sign and axis say little."]}, "run_times": {"this_property": ["Our DFT code, r²SCAN single point with electric field gradients, 2 runs (16 atoms): 18 s (378 k-points) and 32 s (768 k-points) on 16 vCPUs (AMD EPYC).", "Our DFT code, r²SCAN single point (16 atoms, 378 k-points): 27 s on 16 vCPUs (AMD EPYC).", "Together these used 21 vCPU-minutes."]}}